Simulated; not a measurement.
{"formula": "AgSnF6", "space_group": "P-1", "property": "band gap and magnetic moments under pressure", "method": {"name": "r²SCAN, from cells of slightly less and more volume with the shape and atoms relaxed, at 0 K", "program": "dft", "known_error": "In our tests of r²SCAN on nine mostly stiff crystals without moments, the gap's dE/d ln V was on average 1.0 eV from the measured one and its dE/dP 7 meV per GPa, though a soft crystal's error per GPa can be many times that, and those tests say nothing of a magnet's slopes."}, "notes": ["The slopes leave out spin–orbit coupling, which can change them.", "The remaining notes are on the crystal's structure and ground state.", "r²SCAN can choose the wrong magnetic order, or give one to a crystal that really has none."], "caution": "Some of these results are doubtful; see the notes after them.", "values": {"gap_slope_with_pressure_meV_per_GPa": -1.8, "gap_slope_with_log_volume_eV": 0.03, "least_direct_gap_slope_with_log_volume_eV": 0.06, "log_moment_slope_with_log_volume": -0.04, "hydrostatic_bulk_modulus_GPa": 19.7}, "structure": {"cell": {"a": 5.149, "b": 5.178, "c": 5.634, "alpha": 65.56, "beta": 88.92, "gamma": 60.87}, "sites": [["Ag", "1a", 0, 0, 0], ["Sn", "1f", 0.5, 0, 0.5], ["F", "2i", 0.1235, 0.1353, 0.2654], ["F", "2i", 0.2487, 0.1652, 0.7378], ["F", "2i", 0.4368, 0.4367, 0.2791]], "relaxed_in": "r²SCAN", "starting_structure": "a measured one from the Crystallography Open Database"}, "ground_state": {"method": "r²SCAN", "program": "dft", "energy_above_hull_meV_per_atom": 0, "band_gap_eV": 1.01, "band_gap_with_spin_orbit_eV": 0.99, "magnetic_order": "antiferromagnetic"}, "notes_on_the_results": {"notes": ["With 2% less and more volume (steps of 0.02 in ln V), and the shape and atoms relaxed, in the same magnetic order, the pressure changes by +0.45 and −0.34 GPa, which is a bulk modulus of 19.7 GPa. Each 1% of volume changes a by 0.36%, b by 0.71% and c by 0.12%, and the angles too.", "The r²SCAN gap changes by +1 meV when squeezed and by +3 meV when stretched, so dE/d ln V is 0.03 eV and dE/dP is −1.8 meV per GPa. The two sides differ, so that slope is rough.", "The least direct gap changes by +1 meV when squeezed and by +3 meV when stretched, so its dE/d ln V is 0.06 eV and its dE/dP is −2.9 meV per GPa. The two sides differ, so that slope is rough.", "The integral of the spin density's size, which is 0.13 μB per atom, changes by +0.07% when squeezed and by −0.09% when stretched, so d ln m/d ln V is −0.04.", "A slope of under 1 eV in the volume is within the method's error, so even its sign is unsure.", "The remaining notes are on the crystal's structure and ground state.", "Without a U, the gap in r²SCAN of a compound with moments on an open d shell can be several times too narrow."]}, "run_times": {"this_property": ["r²SCAN relaxation in a fixed cell, 11 runs (16 atoms, 168 k-points, spin-polarised): from 22 s (4 steps) to 43 s (5 steps) on 16 vCPUs (AMD EPYC), summing to 6.3 min.", "r²SCAN single point with band energies, 3 runs (16 atoms, 168 k-points, bands at 97 k-points, spin-polarised): 21 to 24 s each on 16 vCPUs (AMD EPYC), summing to 67 s.", "Together these used 2.0 vCPU-hours."]}}